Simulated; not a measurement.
{"formula": "ZrTaNb2", "space_group": "Fm-3m", "property": "relaxed structure and formation energy", "method": {"name": "r²SCAN", "program": "dft", "known_error": "On alloys and other crystals with few anions or none in our tests, it missed measured formation enthalpies by 0.05 eV per atom and volumes by 1.5% on average. Its competing phases and elements may have used any of our builds. Put on one zero, their energies agreed within 0.13 meV per atom in nine of ten, but about one magnetic run in fifty ended in another state."}, "notes": ["A learned potential took the relaxation's first steps, and DFT finished it. No distortion of lower symmetry was looked for, except any that an order of spins or orbitals brings, so the crystal may be unstable against one.", "The values with spin–orbit coupling rest on a further run, with no atom moved. All the others leave it out.", "The hull is built from a list of measured and predicted phases of these elements, in the same method. Most of those were relaxed by a learned potential and then loosely by DFT, which in a few left the potential's cell as it was.", "In our tests the cohesive energies of 22 transition metals missed by 0.4 eV per atom on average, and a compound carries its elements' errors in proportion.", "The states at the Fermi level are averaged over about 0.1 eV.", "The formation energy is relative to ω-Zr (lower in r²SCAN than its usual form), bcc Ta and bcc Nb.", "Our list of phases has no other structure of this formula, so none was compared."], "structure": {"cell": {"a": 6.728}, "sites": [["Zr", "4a", 0, 0, 0], ["Ta", "4b", 0.5, 0.5, 0.5], ["Nb", "8c", 0.25, 0.25, 0.25]], "relaxed_in": "r²SCAN", "before_relaxation": {"source": "a calculated one from the Alexandria database", "space_group": "Fm-3m", "cell": {"a": 6.749}, "sites": [["Zr", "4a", 0, 0, 0], ["Ta", "4b", 0.5, 0.5, 0.5], ["Nb", "8c", 0.25, 0.25, 0.25]]}}, "values": {"formation_energy_eV_per_atom": 0.093, "energy_above_hull_meV_per_atom": 96, "cohesive_energy_eV_per_atom": 6.53, "band_gap_eV": 0.0, "states_at_fermi_level_per_eV_per_atom": 1.68, "unenhanced_sommerfeld_coefficient_mJ_per_K2_per_mol_of_atoms": 3.97, "density_g_per_cm3": 9.99, "volume_Å3_per_atom": 19.03, "magnetic_order": "none", "list_of_orders": [{"order": "parallel spins", "energy_meV_per_magnetic_atom": -0.5}, {"order": "no moments", "energy_meV_per_magnetic_atom": 0}], "formation_energy_with_spin_orbit_eV_per_atom": 0.091, "band_gap_with_spin_orbit_eV": 0.0, "states_at_fermi_level_with_spin_orbit_per_eV_per_atom": 1.68, "dimensions_of_bonding": 3, "is_polar": false, "nearest_neighbours_Å": {"Ta–Nb": 2.91, "Zr–Nb": 2.91}, "neighbours": {"Zr": "8 Nb at 2.91 Å and 6 Ta at 3.36 Å", "Ta": "8 Nb at 2.91 Å and 6 Zr at 3.36 Å", "Nb": "4 Zr at 2.91 Å, 4 Ta at 2.91 Å and 6 Nb at 3.36 Å"}, "lowest_mixture_of_other_formulas": [{"formula": "Ta2Nb3", "space_group": "C2/m", "share_of_atoms": 0.515, "formation_energy_eV_per_atom": -0.005, "structure_is_by_analogy": true}, {"formula": "Zr", "share_of_atoms": 0.25}, {"formula": "Ta3Nb13", "space_group": "Amm2", "share_of_atoms": 0.235, "formation_energy_eV_per_atom": -0.003, "structure_is_from": "Alexandria"}], "energy_above_that_mixture_meV_per_atom": 96}, "notes_on_the_results": {"notes": ["This is the lowest state found from seven collinear starts. The list's distances and energies, per Zr or Nb atom, are from rougher runs with fewer k-points, on the structure relaxed from parallel spins. With the two compared states relaxed and with the full k-points, the lowest of them loses its moments."]}, "run_times": {"relaxation_and_ground_state": ["The learned potential PET-MAD, first guess at the structure, which DFT may not use (4 atoms): 10 s on 4 vCPUs (Intel Xeon).", "r²SCAN single point, 16 runs: from 5 s (4 atoms, 432 k-points, light settings) to 20 s (8 atoms, 256 k-points, spin-polarised, light settings) on 4 vCPUs, summing to 2.7 min.", "r²SCAN relaxation, 2 runs (4 atoms, 4 steps): 8 s (8×8×8 k-mesh) and 16 s (14×14×14 k-mesh) on 4 vCPUs (Intel Xeon).", "r²SCAN relaxation, 4 runs (4 atoms, 14×14×14 k-mesh, spin-polarised, 4 steps): 9 to 15 s each on 16 vCPUs (Intel Xeon), summing to 46 s.", "r²SCAN single point with band energies (4 atoms, 8×8×8 k-mesh, bands at 108 k-points): 7 s on 4 vCPUs (Intel Xeon).", "r²SCAN single point with density of states (4 atoms, 12×12×12 k-mesh): 11 s on 4 vCPUs (Intel Xeon).", "r²SCAN+SOC single point with density of states (4 atoms, 12×12×12 k-mesh): 8 s on 16 vCPUs (Intel Xeon).", "Together these used 29 vCPU-minutes."]}}